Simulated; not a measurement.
{"formula": "Cs2AsTe3", "space_group": "P2_1/c", "property": "Bader charges", "method": {"name": "r²SCAN+rVV10, with Bader's analysis of the density", "program": "our DFT code", "known_error": "In our tests on over 100 crystals, our DFT code's and VASP's mean charges of an element differed by 0.01 e in the median, and by about 0.3 e at most, in perchlorates, where our DFT code's match a calculation with all the electrons."}, "notes": ["Sites are numbered by element in the order of the structure's list, and are given only where an element's atoms differ by 0.05 e or more.", "A Bader charge is not an oxidation state: in a salt it's usually smaller, and in an alloy it also counts how the atoms share the space.", "Our own script averages the atoms' charges, and gives any maximum of the density on a bond between two like atoms of a non-metal or metalloid to those atoms.", "The values leave out spin–orbit coupling.", "The remaining notes are on the crystal's structure and ground state.", "Without spin–orbit coupling, a narrow gap in r²SCAN+rVV10 of a compound of Sb, Te, Hg or Tl can be too wide as well as too narrow."], "values": {"mean_charges_e": {"Cs": 0.77, "As": -0.05, "Te": -0.5}, "charges_of_unlike_sites_e": {"Te1": -0.61, "Te2": -0.23, "Te3": -0.65}, "mean_basin_volumes_Å3": {"Cs": 40.6, "As": 27.9, "Te": 47.8}}, "structure": {"cell": {"a": 10.765, "b": 9.447, "c": 11.317, "beta": 118.61}, "sites": [["Cs", "4e", 0.2322, 0.1083, 0.0296], ["Cs", "4e", 0.2464, 0.5909, 0.2031], ["As", "4e", 0.4559, 0.6015, 0.9256], ["Te", "4e", 0.0263, 0.7254, 0.8375], ["Te", "4e", 0.1916, 0.0039, 0.3475], ["Te", "4e", 0.4992, 0.7163, 0.6099]], "relaxed_in": "r²SCAN+rVV10", "starting_structure": "a calculated one from the Materials Project"}, "ground_state": {"method": "r²SCAN+rVV10", "program": "our DFT code", "energy_above_hull_meV_per_atom": 6, "magnetic_order": "none"}, "run_times": {"this_property": ["Our DFT code, r²SCAN+rVV10 single point with Bader charges (24 atoms, 48 k-points): 46 s on 16 vCPUs (AMD EPYC)."]}}